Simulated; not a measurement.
{"formula": "FePd3", "space_group": "Pmmn", "property": "magnetic moments under pressure", "method": {"name": "r²SCAN, from cells of slightly less and more volume with the shape and atoms relaxed, at 0 K", "program": "dft", "known_error": "In our tests of r²SCAN on three strongly magnetic metals, the net moment's fall with pressure was within 12% of the measured one in two of them, but three times too small in YFe₂, and in 29 crystals whose d ln m/d ln V was 1 or more, another meta-GGA found no magnetic order in half, and typically differed by a factor of two in the rest."}, "notes": ["The remaining notes are on the crystal's structure and ground state.", "r²SCAN puts the magnetic metals Cr, Fe and Co too low in energy beside many of their compounds, so one that has been made can seem unstable, most of all where that element is among its competing phases.", "r²SCAN can give a metal moments that are too large, or that the real one lacks, and can choose the wrong order."], "caution": "The crystal's structure or ground state is in some doubt; see the notes after the results.", "structure": {"origin_choice": 2, "cell": {"a": 4.412, "b": 5.508, "c": 4.734}, "sites": [["Fe", "2a", 0.25, 0.25, 0.1709], ["Pd", "2b", 0.25, 0.75, 0.1633], ["Pd", "4e", 0.25, 0.001, 0.6715]], "relaxed_in": "r²SCAN", "starting_structure": "a calculated one from the Alexandria database"}, "values": {"log_moment_slope_with_log_volume": 0.14, "hydrostatic_bulk_modulus_GPa": 184}, "measured": ["Measured on Pd3Fe (atomically ordered cubic (Cu3Au type), Pm-3m): bulk modulus 188 GPa (single crystal, high-pressure single-crystal neutron diffraction).", "Measured on Pd3Fe (atomically ordered cubic (Cu3Au type), Pm-3m): bulk modulus 183 GPa (high-pressure powder neutron diffraction)."], "ground_state": {"method": "r²SCAN", "program": "dft", "energy_above_hull_meV_per_atom": 12, "magnetic_order": "ferromagnetic"}, "notes_on_the_results": {"notes": ["With 2% less and more volume (steps of 0.02 in ln V), and the shape and atoms relaxed, in the same magnetic order, the pressure changes by +3.86 and −3.48 GPa, which is a bulk modulus of 184 GPa. Each 1% of volume changes a by 0.31%, b by 0.37% and c by 0.32%.", "The integral of the spin density's size, which is 1.17 μB per atom, changes by −0.29% when squeezed and by +0.26% when stretched, so d ln m/d ln V is 0.14. The net moment changes by −0.011 and +0.011 μB per formula unit.", "The remaining notes are on the crystal's structure and ground state.", "Another structure of this formula, one from the Materials Project in space group Pm-3m, lies 10 meV per atom below the crystal."]}, "run_times": {"this_property": ["r²SCAN relaxation in a fixed cell, 6 runs (8 atoms, 784 k-points, spin-polarised): from 21 s (2 steps) to 31 s (3 steps) on 16 vCPUs (AMD EPYC), summing to 2.5 min."]}}